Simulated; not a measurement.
{"series": "elimination from an adsorbed fragment, as the reaction changes (crystal: 4H-SiC; face: (0001) with bilayer steps; cover of the other sites: H; site: an atom of a step's edge and the lower terrace's nearest)", "what_changes": "the reaction", "about": "These values are gathered from the members' own records, and the series may have further members that aren't given here. A pair of members is compared in the methods that have both. The methods disagree on it if two put it in opposite orders, each by more than any stated margin, and it's otherwise too close to tell if one is within that margin. Signs are counted likewise. A percentage is null where the mean size is within the margin. Agreement between methods doesn't show that they're right.", "quantities": [{"quantity": "the barrier from the lowest earlier minimum on the surface to the saddle, in eV", "methods_and_checks": [{"for": ["CH₃* + H* → CH₂* + H₂(g), at an atom of a step's edge and the lower terrace's nearest (C–CH₃ and Si–H)", "SiH₃* + H* → SiH₂* + H₂(g), at an atom of a step's edge and the lower terrace's nearest (C–SiH₃ and Si–H)"], "about": "Plane-wave PAW DFT on slabs in the DFT code, with no zero-point terms. A learned potential proposed the structures, r²SCAN+rVV10 converged them, and any other method is a single point on those. This sort of step hasn't been checked against measurements. Where 17 of our saddles' energies from the gas were set against experiments, mostly for small molecules on silicon and metals, r²SCAN+rVV10 was off by 0.38 eV on average (70% of their mean size), and too low in 16. On the same structures the error was 0.30 eV (55%) in rev-vdW-DF2, 0.28 eV (51%) in RPBE. RPBE has no dispersion term, so can put a state that dispersion binds, as it does a large adsorbed molecule, far too high. The methods' agreement is therefore also counted without it."}, {"for": ["SiH₂Cl* + H* → SiH₂* + HCl(g), at an atom of a step's edge and the lower terrace's nearest (C–SiH₂Cl and Si–H)"], "about": "Plane-wave PAW DFT on slabs in the DFT code, with no zero-point terms. A learned potential proposed the structures, r²SCAN+rVV10 converged them, and any other method is a single point on those. This sort of step hasn't been checked against measurements. Where 17 of our saddles' energies from the gas were set against experiments, mostly for small molecules on silicon and metals, r²SCAN+rVV10 was off by 0.38 eV on average (70% of their mean size), and too low in 16. On the same structures the error was 0.30 eV (55%) in rev-vdW-DF2, 0.28 eV (51%) in RPBE. RPBE has no dispersion term, so can put a state that dispersion binds, as it does a large adsorbed molecule, far too high. The methods' agreement is therefore also counted without it. A value “on a cluster” is a hybrid's on the slab, corrected to the named method on a cluster that is cut from it, and so isn't independent of that hybrid's."}], "members": [{"member": "CH₃* + H* → CH₂* + H₂(g), at an atom of a step's edge and the lower terrace's nearest (C–CH₃ and Si–H)", "r²SCAN+rVV10": 3.44, "HSE06-D3(BJ)": 3.49, "rev-vdW-DF2": 3.27, "RPBE": 3.34, "ωB97M-V": 3.72}, {"member": "SiH₂Cl* + H* → SiH₂* + HCl(g), at an atom of a step's edge and the lower terrace's nearest (C–SiH₂Cl and Si–H)", "r²SCAN+rVV10": 2.46, "CCSD(T) on a cluster": 2.8, "HSE06-D3(BJ)": 2.44, "rev-vdW-DF2": 2.26, "RPBE": 2.34, "ωB97M-V": 2.78}, {"member": "SiH₃* + H* → SiH₂* + H₂(g), at an atom of a step's edge and the lower terrace's nearest (C–SiH₃ and Si–H)", "note": "Its own record lists a doubt.", "r²SCAN+rVV10": 2.87, "HSE06-D3(BJ)": 2.91, "rev-vdW-DF2": 2.73, "RPBE": 2.72, "ωB97M-V": 3.23}], "agreement": {"margin": 0.03, "all methods but RPBE and CCSD(T) on a cluster": {"on_each_member's_sign": {"agree": 3, "disagree": 0}, "on_each_pair's_order": {"agree": 3, "disagree": 0}}, "all methods": {"on_each_member's_sign": {"agree": 3, "disagree": 0}, "on_each_pair's_order": {"agree": 3, "disagree": 0}}, "HSE06-D3(BJ) against r²SCAN+rVV10": {"on_each_member's_sign": {"agree": 3, "disagree": 0}, "on_each_pair's_order": {"agree": 3, "disagree": 0}, "mean_difference": 0.0233, "mean_absolute_difference_as_percent_of_the_mean_size": 1.3, "mean_absolute_difference_in_changes_between_members_as_percent_of_their_mean_size": 7.1}, "rev-vdW-DF2 against r²SCAN+rVV10": {"on_each_member's_sign": {"agree": 3, "disagree": 0}, "on_each_pair's_order": {"agree": 3, "disagree": 0}, "mean_difference": -0.17, "mean_absolute_difference_as_percent_of_the_mean_size": 5.8, "mean_absolute_difference_in_changes_between_members_as_percent_of_their_mean_size": 6.1}, "ωB97M-V against r²SCAN+rVV10": {"on_each_member's_sign": {"agree": 3, "disagree": 0}, "on_each_pair's_order": {"agree": 3, "disagree": 0}, "mean_difference": 0.32, "mean_absolute_difference_as_percent_of_the_mean_size": 10.9, "mean_absolute_difference_in_changes_between_members_as_percent_of_their_mean_size": 8.2}, "RPBE against r²SCAN+rVV10": {"on_each_member's_sign": {"agree": 3, "disagree": 0}, "on_each_pair's_order": {"agree": 3, "disagree": 0}, "mean_difference": -0.123, "mean_absolute_difference_as_percent_of_the_mean_size": 4.2, "mean_absolute_difference_in_changes_between_members_as_percent_of_their_mean_size": 5.1}}}, {"quantity": "the largest rise on the whole way from the reactants to the products, any desorption included, in eV", "methods_and_checks": [{"for": ["CH₃* + H* → CH₂* + H₂(g), at an atom of a step's edge and the lower terrace's nearest (C–CH₃ and Si–H)", "SiH₃* + H* → SiH₂* + H₂(g), at an atom of a step's edge and the lower terrace's nearest (C–SiH₃ and Si–H)"], "about": "Plane-wave PAW DFT on slabs in the DFT code, with no zero-point terms. A learned potential proposed the structures, r²SCAN+rVV10 converged them, and any other method is a single point on those. This sort of step hasn't been checked against measurements. Where 17 of our saddles' energies from the gas were set against experiments, mostly for small molecules on silicon and metals, r²SCAN+rVV10 was off by 0.38 eV on average (70% of their mean size), and too low in 16. On the same structures the error was 0.30 eV (55%) in rev-vdW-DF2, 0.28 eV (51%) in RPBE. RPBE has no dispersion term, so can put a state that dispersion binds, as it does a large adsorbed molecule, far too high. The methods' agreement is therefore also counted without it."}, {"for": ["SiH₂Cl* + H* → SiH₂* + HCl(g), at an atom of a step's edge and the lower terrace's nearest (C–SiH₂Cl and Si–H)"], "about": "Plane-wave PAW DFT on slabs in the DFT code, with no zero-point terms. A learned potential proposed the structures, r²SCAN+rVV10 converged them, and any other method is a single point on those. This sort of step hasn't been checked against measurements. Where 17 of our saddles' energies from the gas were set against experiments, mostly for small molecules on silicon and metals, r²SCAN+rVV10 was off by 0.38 eV on average (70% of their mean size), and too low in 16. On the same structures the error was 0.30 eV (55%) in rev-vdW-DF2, 0.28 eV (51%) in RPBE. RPBE has no dispersion term, so can put a state that dispersion binds, as it does a large adsorbed molecule, far too high. The methods' agreement is therefore also counted without it. A value “on a cluster” is a hybrid's on the slab, corrected to the named method on a cluster that is cut from it, and so isn't independent of that hybrid's."}], "members": [{"member": "CH₃* + H* → CH₂* + H₂(g), at an atom of a step's edge and the lower terrace's nearest (C–CH₃ and Si–H)", "r²SCAN+rVV10": 3.44, "HSE06-D3(BJ)": 3.49, "rev-vdW-DF2": 3.27, "RPBE": 3.34, "ωB97M-V": 3.72}, {"member": "SiH₂Cl* + H* → SiH₂* + HCl(g), at an atom of a step's edge and the lower terrace's nearest (C–SiH₂Cl and Si–H)", "r²SCAN+rVV10": 2.46, "CCSD(T) on a cluster": 2.8, "HSE06-D3(BJ)": 2.44, "rev-vdW-DF2": 2.26, "RPBE": 2.34, "ωB97M-V": 2.78}, {"member": "SiH₃* + H* → SiH₂* + H₂(g), at an atom of a step's edge and the lower terrace's nearest (C–SiH₃ and Si–H)", "note": "Its own record lists a doubt.", "r²SCAN+rVV10": 2.87, "HSE06-D3(BJ)": 2.91, "rev-vdW-DF2": 2.73, "RPBE": 2.72, "ωB97M-V": 3.23}], "agreement": {"margin": 0.03, "all methods but RPBE and CCSD(T) on a cluster": {"on_each_member's_sign": {"agree": 3, "disagree": 0}, "on_each_pair's_order": {"agree": 3, "disagree": 0}}, "all methods": {"on_each_member's_sign": {"agree": 3, "disagree": 0}, "on_each_pair's_order": {"agree": 3, "disagree": 0}}, "HSE06-D3(BJ) against r²SCAN+rVV10": {"on_each_member's_sign": {"agree": 3, "disagree": 0}, "on_each_pair's_order": {"agree": 3, "disagree": 0}, "mean_difference": 0.0233, "mean_absolute_difference_as_percent_of_the_mean_size": 1.3, "mean_absolute_difference_in_changes_between_members_as_percent_of_their_mean_size": 7.1}, "rev-vdW-DF2 against r²SCAN+rVV10": {"on_each_member's_sign": {"agree": 3, "disagree": 0}, "on_each_pair's_order": {"agree": 3, "disagree": 0}, "mean_difference": -0.17, "mean_absolute_difference_as_percent_of_the_mean_size": 5.8, "mean_absolute_difference_in_changes_between_members_as_percent_of_their_mean_size": 6.1}, "ωB97M-V against r²SCAN+rVV10": {"on_each_member's_sign": {"agree": 3, "disagree": 0}, "on_each_pair's_order": {"agree": 3, "disagree": 0}, "mean_difference": 0.32, "mean_absolute_difference_as_percent_of_the_mean_size": 10.9, "mean_absolute_difference_in_changes_between_members_as_percent_of_their_mean_size": 8.2}, "RPBE against r²SCAN+rVV10": {"on_each_member's_sign": {"agree": 3, "disagree": 0}, "on_each_pair's_order": {"agree": 3, "disagree": 0}, "mean_difference": -0.123, "mean_absolute_difference_as_percent_of_the_mean_size": 4.2, "mean_absolute_difference_in_changes_between_members_as_percent_of_their_mean_size": 5.1}}}, {"quantity": "the reaction energy, in eV", "methods_and_checks": [{"for": ["CH₃* + H* → CH₂* + H₂(g), at an atom of a step's edge and the lower terrace's nearest (C–CH₃ and Si–H)", "SiH₃* + H* → SiH₂* + H₂(g), at an atom of a step's edge and the lower terrace's nearest (C–SiH₃ and Si–H)"], "about": "Plane-wave PAW DFT on slabs in the DFT code, with no zero-point terms. A learned potential proposed the structures, r²SCAN+rVV10 converged them, and any other method is a single point on those. This sort of step hasn't been checked against measurements. Where 17 of our saddles' energies from the gas were set against experiments, mostly for small molecules on silicon and metals, r²SCAN+rVV10 was off by 0.38 eV on average (70% of their mean size), and too low in 16. On the same structures the error was 0.30 eV (55%) in rev-vdW-DF2, 0.28 eV (51%) in RPBE. RPBE has no dispersion term, so can put a state that dispersion binds, as it does a large adsorbed molecule, far too high. The methods' agreement is therefore also counted without it."}, {"for": ["SiH₂Cl* + H* → SiH₂* + HCl(g), at an atom of a step's edge and the lower terrace's nearest (C–SiH₂Cl and Si–H)"], "about": "Plane-wave PAW DFT on slabs in the DFT code, with no zero-point terms. A learned potential proposed the structures, r²SCAN+rVV10 converged them, and any other method is a single point on those. This sort of step hasn't been checked against measurements. Where 17 of our saddles' energies from the gas were set against experiments, mostly for small molecules on silicon and metals, r²SCAN+rVV10 was off by 0.38 eV on average (70% of their mean size), and too low in 16. On the same structures the error was 0.30 eV (55%) in rev-vdW-DF2, 0.28 eV (51%) in RPBE. RPBE has no dispersion term, so can put a state that dispersion binds, as it does a large adsorbed molecule, far too high. The methods' agreement is therefore also counted without it. A value “on a cluster” is a hybrid's on the slab, corrected to the named method on a cluster that is cut from it, and so isn't independent of that hybrid's."}], "members": [{"member": "CH₃* + H* → CH₂* + H₂(g), at an atom of a step's edge and the lower terrace's nearest (C–CH₃ and Si–H)", "r²SCAN+rVV10": 2.05, "HSE06-D3(BJ)": 2.15, "rev-vdW-DF2": 1.82, "RPBE": 1.63, "ωB97M-V": 2.12}, {"member": "SiH₂Cl* + H* → SiH₂* + HCl(g), at an atom of a step's edge and the lower terrace's nearest (C–SiH₂Cl and Si–H)", "r²SCAN+rVV10": 1.6, "CCSD(T) on a cluster": 1.61, "HSE06-D3(BJ)": 1.55, "rev-vdW-DF2": 1.43, "RPBE": 1.01, "ωB97M-V": 1.69}, {"member": "SiH₃* + H* → SiH₂* + H₂(g), at an atom of a step's edge and the lower terrace's nearest (C–SiH₃ and Si–H)", "note": "Its own record lists a doubt.", "r²SCAN+rVV10": 0.72, "HSE06-D3(BJ)": 0.71, "rev-vdW-DF2": 0.59, "RPBE": 0.42, "ωB97M-V": 0.84}], "agreement": {"margin": 0.03, "all methods but RPBE and CCSD(T) on a cluster": {"on_each_member's_sign": {"agree": 3, "disagree": 0}, "on_each_pair's_order": {"agree": 3, "disagree": 0}}, "all methods": {"on_each_member's_sign": {"agree": 3, "disagree": 0}, "on_each_pair's_order": {"agree": 3, "disagree": 0}}, "HSE06-D3(BJ) against r²SCAN+rVV10": {"on_each_member's_sign": {"agree": 3, "disagree": 0}, "on_each_pair's_order": {"agree": 3, "disagree": 0}, "mean_difference": 0.0133, "mean_absolute_difference_as_percent_of_the_mean_size": 3.7, "mean_absolute_difference_in_changes_between_members_as_percent_of_their_mean_size": 11.3}, "rev-vdW-DF2 against r²SCAN+rVV10": {"on_each_member's_sign": {"agree": 3, "disagree": 0}, "on_each_pair's_order": {"agree": 3, "disagree": 0}, "mean_difference": -0.177, "mean_absolute_difference_as_percent_of_the_mean_size": 12.1, "mean_absolute_difference_in_changes_between_members_as_percent_of_their_mean_size": 7.5}, "ωB97M-V against r²SCAN+rVV10": {"on_each_member's_sign": {"agree": 3, "disagree": 0}, "on_each_pair's_order": {"agree": 3, "disagree": 0}, "mean_difference": 0.0933, "mean_absolute_difference_as_percent_of_the_mean_size": 6.4, "mean_absolute_difference_in_changes_between_members_as_percent_of_their_mean_size": 3.8}, "RPBE against r²SCAN+rVV10": {"on_each_member's_sign": {"agree": 3, "disagree": 0}, "on_each_pair's_order": {"agree": 3, "disagree": 0}, "mean_difference": -0.437, "mean_absolute_difference_as_percent_of_the_mean_size": 30.0, "mean_absolute_difference_in_changes_between_members_as_percent_of_their_mean_size": 21.8}}}]}